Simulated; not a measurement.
{"formula": "CaPO3F·2H2O", "space_group": "P-1", "property": "refractive index and optical absorption", "method": {"name": "r²SCAN+rVV10 by independent particles, moved to HSE06's gap, without excitons, local fields, phonons or spin–orbit coupling", "program": "dft", "known_error": "In our tests on 54 crystals with direct gaps over 1.2 eV, it missed the refractive index measured below the gap by 3% on average, while Abbe numbers were about a quarter too high, and absorption near the edge was often only half the measured."}, "notes": ["Local fields would lower the index and the absorption most for light polarised perpendicular to its layers. In our tests on four layered semiconductors, that index less the one within the layers was 0.2 to 0.6 too high, so a large birefringence may be half the real one, and a small one many times too small or of the wrong sign.", "The onsets share the error of HSE06's gap. In our tests on 19 crystals other than halides to which it gave over 6 eV, HSE06 missed the measured gap, mostly an edge of absorption, by 0.65 eV on average, and was usually too narrow.", "The remaining notes are on the crystal's structure and ground state.", "The gap in r²SCAN+rVV10 is typically 20 to 30% too narrow, by our tests."], "structure": {"cell": {"a": 5.702, "b": 5.96, "c": 8.252, "alpha": 109.26, "beta": 92.33, "gamma": 113.85}, "sites": [["Ca", "2i", 0.0251, 0.3282, 0.1493], ["H", "2i", 0.1129, 0.8656, 0.3668], ["H", "2i", 0.1937, 0.7764, 0.5101], ["H", "2i", 0.2255, 0.2943, 0.4785], ["H", "2i", 0.394, 0.2122, 0.3395], ["P", "2i", 0.4445, 0.1494, 0.8469], ["O", "2i", 0.0804, 0.7103, 0.3949], ["O", "2i", 0.2528, 0.1493, 0.967], ["O", "2i", 0.2238, 0.2152, 0.3549], ["O", "2i", 0.2692, 0.6963, 0.0671], ["O", "2i", 0.3601, 0.8678, 0.7162], ["F", "2i", 0.4128, 0.3066, 0.7306]], "relaxed_in": "r²SCAN+rVV10", "starting_structure": "a measured one from the Crystallography Open Database"}, "values": {"refractive_index_at_long_wavelengths": 1.53, "electronic_permittivity": 2.35, "refractive_index_at_589_nm": 1.54, "refractive_index_at_589_nm_by_polarisation": {"at 31° from b": 1.53, "at 55° from c": 1.54, "at 30° from a": 1.56}, "birefringence_at_long_wavelengths": 0.028, "birefringence_at_589_nm": 0.03, "abbe_number": 85, "onset_of_direct_absorption_at_1_per_μm_eV": 8.0, "onset_above_band_gap_eV": 0.8, "onset_of_direct_absorption_at_10_per_μm_eV": 9.1, "direct_absorption_at_589_nm_per_μm": 0, "efficiency_of_an_ideal_solar_cell_0.5_μm_thick_by_direct_absorption_percent": 0.0}, "ground_state": {"method": "r²SCAN+rVV10", "program": "dft", "energy_above_hull_meV_per_atom": 27, "magnetic_order": "none"}, "notes_on_the_results": {"notes": ["Every transition is moved up by 1.27 eV, which makes the least direct gap 7.27 eV, as in HSE06. The band gap in HSE06 is 7.20 eV, and without phonons nothing is absorbed between the two.", "The transition across r²SCAN+rVV10's least direct gap, at Γ, is forbidden or nearly so: its Kane energy 2|p|²/m is under 0.01 eV. The first transition at that point whose mean Kane energy is 1 eV or more lies 0.88 eV higher.", "Direct absorption that is under 1 per μm, but can still matter in a thick piece, begins at the least direct gap of 7.27 eV.", "Some polarisation reaches 1 per μm at 7.80 eV, and at 8.51 eV all of them do, a spread of 0.71 eV. The first polarisation lies at 45° from b and the last at 31° from b, 75° apart.", "Up to 14 eV, the mean ε₂, smoothed, has peaks of 2.6 at 10.6 eV and 2.3 at 13.1 eV.", "The remaining notes are on the crystal's structure and ground state.", "Its volume ends 5% smaller than in the measured structure from which it began. The calculation leaves out thermal and zero-point expansion."]}, "run_times": {"this_property": ["HSE06 single point with band energies (24 atoms, 24 k-points, bands at 5 k-points): 21 s on 16 vCPUs (AMD EPYC).", "r²SCAN+rVV10 single point with independent-particle optics, 2 runs (24 atoms, 80 k-points): 16 s (1 k-point for the optics, 53 empty bands) and 2.8 min (72 empty bands) on 16 vCPUs (AMD EPYC).", "Together these used 55 vCPU-minutes."]}}